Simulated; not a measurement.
{"material": "amorphous Si₂N₂O", "defect": "N in place of O", "method": "These results are calculated by density functional theory, in the hybrid HSE06 unless a key names another functional. The film is modelled by 6 periodic cells, with no surface, which were chosen from 32 for a low energy, a wide gap and few dangling bonds. First the learned potential PET-MAD-S 1.6 quenched 1 from the melt at about 60 K/ps, with springs to keep hot anions from pairing; learned NEP potentials quenched 5 from the melt at about 4 K/ps and a chosen density, with springs against gas molecules, and the learned PET-MAD-S 1.6 annealed those. r²SCAN then aged each by keeping whichever of over 100 local disturbances lowered it, and r²SCAN+rVV10 relaxed it to zero stress. Plain r²SCAN then relaxed its atoms once more. Each site is a random O atom of a cell. The film only relaxes about the defect, and isn't melted or annealed with it, so an impurity that was there during growth may be bonded otherwise. Our plane-wave PAW DFT code relaxed each charge at fixed volume and spin, first in r²SCAN (500 eV) from distorted starts and from the neighbouring charges' structures, and then in HSE06 (450 eV) from the best of those, at the k-point (¼, ¼, ¼), with Γ too for the band edges. Spin–orbit coupling and zero-point motion are left out. Charged cells have Kumagai and Oba's correction, and vertical levels that of Gake et al., both in our own code, with the film's dielectric constants from perturbation theory in r²SCAN, at Γ in one to three of its cells.", "known_error": "In our tests, mostly on vacancies, H and main-group guests in oxides and nitrides, a site's thermodynamic level in HSE06 moved by 0.05 eV in VASP at the same structures (root mean square), by 0.2 in a cell four times as large, and by 0.2 with 60% more starts, which moved a mean of six sites by 0.1. Most hardly moved, and a few by 1 eV or more. Those starts moved HSE06's vertical levels by 0.4 eV, and formation energies in both HSE06 and r²SCAN by 0.2, apart from two sites in Si₃N₄. Where we compared them, HSE06's gaps of such cells lay from about 1.5 eV under measured ones (SiO₂ and AlN) to about 1 over (Nb₂O₅), so whether a level near an edge is in a real film's gap isn't settled.", "check_against_measurements": "We found no measured level of an identified defect in an amorphous nitride. In HSE06, eleven vertical levels in amorphous oxides were 0.9 eV from measured absorption, photoemission and detrapping energies (root mean square), which misses our bar of 0.6, though an absorption also has the attraction that these leave out. The error in a change was 1.2 eV, against 2.1 for predicting none. HSE06's thermodynamic levels in two silicate glasses failed against redox potentials in melts: under 80% of pairs were in order, and changes were worse than predicting none. A melt compensates each charge and these cells don't, and the errors follow the defect's charge, by about 1 eV for each unit.", "definitions": "A level is the Fermi level at which two relaxed charges are equal in energy, whatever barrier lies between them. A vertical level keeps the atoms of its first charge, and has no attraction between electron and hole. Each method's edges are its own highest filled and lowest empty levels of the same cell with nothing added. They can be tail states, and they and the film's own traps can lie on the miscoordinated atoms that a fast quench leaves. U is the level at which a charge gains an electron less that at which it loses one. It is given only at sites where every carrier is on or beside the defect, so its mean needn't be the difference of the mean levels. A carrier counts as spread if under about half of it lies in a sphere of 15 atoms' volume. So small a cell can't hold a shallow, hydrogen-like state. A state with no unpaired electron is spin-restricted. Each method has its own state of each charge, which is the lowest that it found, except that one with a spread carrier has to be 0.7 eV lower to count, and one with a carrier trapped elsewhere 0.5 eV. Charges that weren't tried can be lower, as the film itself can trap further carriers. A bond is any contact within 0.45 Å of the covalent radii's sum that no third atom bridges at over 80°. Formation energies have the Fermi level at the method's own valence edge, and exchange atoms with N₂ molecules and O₂ molecules. They leave out what the glass itself gained, where undoing the defect shows a gain. An atom's spin or share is that in its Voronoi cell.", "charges_tried": ["+1", "0", "−1"], "site": "2 of 6", "place_angstrom": [2.15, 9.01, 3.32], "bonds_of_the_O_that_was_there_in_r2scan": "Si at 1.61, Si at 1.65 Å", "the_host_cells_atoms_by_number_of_bonds_in_r2scan": {"N": {"3": 44}, "O": {"2": 21, "3": 1}, "Si": {"4": 43, "5": 1}}, "structure_before_relaxing_made_from_the_r2scan_host": {"lattice_angstrom": [[11.263, -0.016, 0.034], [-0.017, 10.903, 0.056], [0.034, 0.056, 10.665]], "positions_angstrom": {"N1": [6.02, 0.72, 3.54], "N2": [8.65, 7.94, 7.77], "N3": [4.71, 7.51, 4.01], "N4": [7.74, 3.04, 8.18], "N5": [6.32, 3.41, 5.76], "N6": [2.37, 7.29, 5.45], "N7": [6.5, 10.7, 0.97], "N8": [9.62, 5.68, 1.91], "N9": [10.69, 3.6, 8.2], "N10": [6.73, 6.62, 5.93], "N11": [1.25, 10.53, 1.09], "N12": [2.36, 8.03, 0.31], "N13": [1.79, 3.39, 8.07], "N14": [4.74, 6.95, 9.86], "N15": [2.64, 7.97, 8.29], "N16": [6.69, 5.69, 8.48], "N17": [4.61, 8.49, 6.54], "N18": [7.08, 6.24, 0.83], "N19": [3.99, 10.61, 2.2], "N20": [11.16, 1.14, 9.6], "N21": [6.16, 3.87, 10.51], "N22": [10.05, 3.63, 3.53], "N23": [0.13, 8.1, 6.72], "N24": [7.45, 0.67, 6.04], "N25": [9.88, 1.01, 4.5], "N26": [3.45, 3.3, 0.99], "N27": [0.91, 2.76, 0.24], "N28": [10.05, 10.53, 7.37], "N29": [9.3, 9.41, 5.38], "N30": [0.41, 9.38, 9.29], "N31": [7.08, 8.58, 10.02], "N32": [9.05, 10.04, 9.87], "N33": [0.37, 3.45, 5.36], "N34": [3.88, 5.75, 7.33], "N35": [4.93, 4.99, 4.56], "N36": [2.87, 6.47, 2.73], "N37": [0.07, 6.18, 4.13], "N38": [4.34, 9.75, 10.13], "N39": [4.14, 2.52, 3.79], "N40": [4.3, 4.11, 8.98], "N41": [4.5, 10.82, 5.25], "N42": [9.05, 2.83, 6.14], "N43": [6.81, 9.15, 4.66], "N44": [0.33, 7.7, 1.61], "O45": [0.87, 5.58, 6.73], "O46": [2.13, 9.99, 6.81], "O47": [8.67, 4.71, 10.08], "O48": [5.34, 8.25, 1.4], "O49": [10.62, 1.09, 1.84], "O50": [9.45, 7.24, 10.31], "O51": [1.65, 5.37, 0.57], "O52": [4.24, 11.06, 7.78], "O53": [6.55, 0.19, 8.98], "O54": [9.15, 7.69, 3.39], "O55": [7.66, 3.94, 2.01], "O56": [3.64, 3.22, 6.32], "O57": [5.13, 4.85, 2.14], "O58": [8.9, 5.35, 7.1], "O59": [8.79, 10.11, 2.89], "O60": [8.21, 1.54, 2.19], "O61": [2.38, 0.68, 3.57], "O62": [4.5, 1.57, 9.88], "O63": [5.68, 2.27, 1.63], "O64": [7.86, 5.13, 4.17], "O65": [1.39, 3.97, 2.74], "Si66": [9.17, 3.78, 7.54], "Si67": [4.98, 9.83, 1.1], "Si68": [5.76, 7.96, 5.31], "Si69": [3.78, 10.08, 6.59], "Si70": [7.27, 4.25, 9.29], "Si71": [7.35, 10.28, 10.2], "Si72": [10.47, 6.95, 2.75], "Si73": [2.31, 10.43, 2.49], "Si74": [4.16, 0.69, 3.67], "Si75": [7.44, 2.35, 6.53], "Si76": [3.55, 8.22, 9.74], "Si77": [7.74, 6.49, 7.34], "Si78": [1.84, 6.79, 1.35], "Si79": [8.65, 8.37, 9.45], "Si80": [8.77, 5.95, 0.44], "Si81": [2.97, 7.76, 3.92], "Si82": [6.52, 4.7, 1.21], "Si83": [4.6, 3.12, 10.29], "Si84": [6.26, 10.78, 5.0], "Si85": [4.7, 3.4, 5.12], "Si86": [1.82, 3.86, 1.15], "Si87": [3.39, 7.29, 6.86], "Si88": [8.44, 8.99, 4.02], "Si89": [8.8, 4.58, 2.96], "Si90": [10.44, 10.63, 9.03], "Si91": [3.3, 4.08, 7.65], "Si92": [0.54, 2.77, 9.19], "Si93": [6.69, 1.04, 2.08], "Si94": [9.17, 0.13, 5.87], "Si95": [4.92, 0.19, 9.16], "Si96": [4.42, 5.98, 3.3], "Si97": [4.96, 5.7, 8.7], "Si98": [6.57, 5.06, 5.15], "Si99": [0.39, 1.11, 0.57], "Si100": [9.43, 0.71, 2.86], "Si101": [6.05, 7.44, 0.16], "Si102": [0.29, 4.42, 3.88], "Si103": [0.62, 4.0, 6.96], "Si104": [0.92, 8.96, 0.34], "Si105": [0.73, 6.83, 5.68], "Si106": [1.29, 8.92, 7.8], "Si107": [9.85, 8.82, 6.84], "Si108": [4.48, 3.11, 2.29], "Si109": [10.15, 2.64, 4.91], "N110": [2.15, 9.01, 3.32]}}, "gap_in_hse06_ev": 4.63, "gap_in_r2scan_ev": 3.67, "levels": [{"charges": "+1/0", "above_valence_edge_in_hse06_ev": 1.07, "below_conduction_edge_in_hse06_ev": 3.56, "above_valence_edge_in_r2scan_ev": 0.18}, {"charges": "0/−1", "above_valence_edge_in_hse06_ev": 1.52, "below_conduction_edge_in_hse06_ev": 3.11, "above_valence_edge_in_r2scan_ev": 0.94}], "vertical_levels": [{"from_charge": "0", "to_charge": "−1", "above_valence_edge_in_hse06_ev": 2.52, "below_conduction_edge_in_hse06_ev": 2.1}, {"from_charge": "−1", "to_charge": "0", "above_valence_edge_in_hse06_ev": 0.63, "below_conduction_edge_in_hse06_ev": 4.0}], "u_by_charge_in_hse06_ev": {"0": 0.45}, "states_in_hse06": [{"charge": "+1", "unpaired_electrons": 0, "carriers": "on or beside the defect", "lowest_of_the_charges_tried_at_fermi_levels": "below 1.07 eV", "formation_energy_in_hse06_ev": 3.98, "formation_energy_in_r2scan_ev": 4.72, "correction_included_in_hse06_ev": 0.25, "bonds_of_the_added_N": "N at 1.53, Si at 1.79, Si at 1.81 Å", "new_bonds_between_anions": ["N44–N110 at 1.53 Å"], "other_minima": [{"uncorrected_energy_over_this_in_hse06_ev": 0.81, "unpaired_electrons": 2, "carriers": "some trapped elsewhere in the film"}], "unpaired_electrons_tried_in_either_method": [0, 2], "starts": {"HSE06": 2, "r²SCAN": 11}, "largest_force_ev_per_angstrom": 0.036, "relaxed_positions_of_atoms_that_moved_over_0.15_angstrom": {"N8": [9.73, 5.78, 1.95], "N11": [1.31, 10.66, 0.99], "N19": [3.91, 10.43, 2.26], "N30": [0.51, 9.56, 9.14], "N37": [0.06, 6.11, 4.28], "N44": [0.68, 7.83, 2.19], "O54": [9.21, 7.69, 3.53], "O55": [7.81, 3.97, 1.93], "O61": [2.34, 0.44, 3.66], "Si72": [10.54, 6.94, 2.99], "Si73": [2.2, 10.29, 2.49], "Si81": [2.86, 7.65, 3.88], "Si104": [1.22, 9.32, -0.01], "N110": [1.63, 8.68, 3.03]}}, {"charge": "0", "unpaired_electrons": 1, "carriers": "on or beside the defect", "lowest_of_the_charges_tried_at_fermi_levels": "above 1.07 eV and below 1.52 eV", "formation_energy_in_hse06_ev": 5.05, "formation_energy_in_r2scan_ev": 4.91, "bonds_of_the_added_N": "Si at 1.70, Si at 1.72 Å", "atoms_with_most_spin": [{"atom": "N110", "spin": 0.77}], "unpaired_electrons_tried_in_either_method": [1], "starts": {"HSE06": 1, "r²SCAN": 12}, "largest_force_ev_per_angstrom": 0.019, "relaxed_positions_of_atoms_that_moved_over_0.15_angstrom": {"N110": [1.95, 8.98, 3.35]}}, {"charge": "−1", "unpaired_electrons": 0, "lowest_of_the_charges_tried_at_fermi_levels": "above 1.52 eV", "formation_energy_in_hse06_ev": 6.57, "formation_energy_in_r2scan_ev": 5.84, "correction_included_in_hse06_ev": 0.28, "bonds_of_the_added_N": "Si at 1.61, Si at 1.64 Å", "unpaired_electrons_tried_in_either_method": [0], "starts": {"HSE06": 1, "r²SCAN": 8}, "largest_force_ev_per_angstrom": 0.02, "relaxed_positions_of_atoms_that_moved_over_0.15_angstrom": {"N110": [2.0, 8.98, 3.36]}}]}